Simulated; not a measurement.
{"formula": "AgAuIn", "space_group": "I4mm", "property": "Mössbauer parameters", "of": {"nucleus": "197Au"}, "method": {"name": "r²SCAN", "program": "dft", "known_error": "Those of linear gold(I) were 11 to 38% too small, and those of square-planar gold(III) up to 1.9 mm/s off, most of all where the measured one is near zero."}, "notes": ["Spin–orbit coupling is left out, which can move the gradients at and beside Au and In. In our tests it moved some heavy elements' by next to nothing, and Bi's in Bi₂Se₃ by over half.", "The line was fitted to shifts from −1.47 to +2.45 mm/s, so one outside that range may be further off."], "values": {"sites": {"Au": {"isomer_shift_mm_per_s": null, "quadrupole_splitting_mm_per_s": -1.56, "Vzz_1e21_V_per_m2": -14.7, "asymmetry": 0, "Vzz_axis": "along c (along its bonds to Ag and In)"}}}, "structure": {"cell": {"a": 3.65, "c": 8.675}, "sites": [["Ag", "2a", 0, 0, 0], ["Au", "2a", 0, 0, 0.3364], ["In", "2a", 0, 0, 0.6699]], "relaxed_in": "r²SCAN", "starting_structure": "a calculated one from the Alexandria database"}, "ground_state": {"method": "r²SCAN", "program": "dft", "energy_above_hull_meV_per_atom": 63, "magnetic_order": "none"}, "notes_on_the_results": {"notes": ["The parameters are for atoms at rest. Velocities are for the γ ray of 77.3 keV. The splitting has the sign of eQVzz, for the ground level's tabulated quadrupole moment Q of +547 mb (Stone, IAEA, INDC(NDS)-0833, 2021).", "At Au the isomer shift comes out as +2.46 mm/s.", "By Löwdin's projections in the DFT code, Au's d orbitals hold 9.71 electrons, and dxy + dx²−y² − (dxz + dyz)/2 − dz² is +0.01, with z along the axis of Vzz. These counts move charge from anions to cations, so they compare only between sites with like neighbours, and to about 0.03 electron. A positive imbalance makes Vzz more positive, but uneven p orbitals, which aren't counted, often outweigh it.", "The isomer shift is against a source in Pt, from the density at the nucleus by a straight line that is fitted to the measured shifts of 12 sites. It misses those by nearly a fifth of their range, so the shift isn't given as a value."]}, "run_times": {"this_property": ["r²SCAN single point with electric field gradients (3 atoms, 18,432 k-points): 79 s on 4 vCPUs (Intel Xeon).", "r²SCAN single point with electric field gradients on a coarser k-mesh as a check (3 atoms, 6,912 k-points): 57 s on 4 vCPUs (Intel Xeon).", "r²SCAN single point (3 atoms, 3,888 k-points): 28 s on 4 vCPUs (AMD EPYC).", "Together these used 11 vCPU-minutes."]}}